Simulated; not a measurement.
{"formula": "NiRhIr", "space_group": "Imm2", "property": "electric field gradients and quadrupole couplings", "method": {"name": "r²SCAN", "program": "our DFT code", "known_error": "These runs use's own PAW data, which differ from the ground state's."}, "notes": ["The gradients are for atoms at rest. Vzz is the tensor's principal value of largest size. A coupling is the size of eQVzz/h, for the isotope's tabulated quadrupole moment Q (Stone, IAEA, INDC(NDS)-0833, 2021).", "Spin–orbit coupling is left out, which can move the gradients at and beside Ir. In our tests it moved some heavy elements' by next to nothing, and Bi's in Bi₂Se₃ by over half."], "caution": "Some of these results are doubtful; see the notes after them.", "values": {"sites": {"Ni": {"Vzz_1e21_V_per_m2": -2.8, "asymmetry": 0.58, "isotope": "61Ni", "quadrupole_coupling_size_MHz": 11.0, "highest_NQR_line_MHz": 5.78}, "Rh": {"Vzz_1e21_V_per_m2": 2.57, "asymmetry": 0.69}, "Ir": {"Vzz_1e21_V_per_m2": -6.78, "asymmetry": 0.16, "Vzz_axis": "along a (towards a neighbouring Ir)", "isotope": "191Ir", "quadrupole_coupling_size_MHz": 134, "highest_NQR_line_MHz": 67.1}}}, "structure": {"cell": {"a": 2.685, "b": 3.67, "c": 7.835}, "sites": [["Ni", "2a", 0, 0, 0], ["Rh", "2a", 0, 0, 0.3319], ["Ir", "2a", 0, 0, 0.6612]], "relaxed_in": "r²SCAN", "starting_structure": "a calculated one from the Alexandria database"}, "ground_state": {"method": "r²SCAN", "program": "our DFT code", "energy_above_hull_meV_per_atom": 36, "magnetic_order": "none", "kind_of_order_is_decided_in_this_method": false}, "notes_on_the_results": {"notes": ["By Löwdin's projections in our DFT code, Ir's d orbitals hold 7.88 electrons, and dxy + dx²−y² − (dxz + dyz)/2 − dz² is +0.01, with z along the axis of Vzz. These counts move charge from anions to cations, so they compare only between sites with like neighbours, and to about 0.03 electron. A positive imbalance makes Vzz more positive, but uneven p orbitals, which aren't counted, often outweigh it.", "The gradient at Ir is less sure than the known error says.", "The gradient at Ni is less sure than the known error says. In our repeats of gradients over 0.3 × 10²¹ V/m² that passed our other checks, our DFT code's and VASP's sizes differed by over a quarter at 17 of 48 sites of Ni, against 4% of the sites of most other elements.", "At Ni and Rh, a coarser mesh of k-points may change the gradient by up to a quarter, or by 0.04 × 10²¹ V/m² where it is small."]}, "run_times": {"this_property": ["Our DFT code, r²SCAN single point with electric field gradients (3 atoms, 29,160 k-points): 6.2 min on 4 vCPUs (Intel Xeon).", "Our DFT code, r²SCAN single point with electric field gradients on a coarser k-mesh as a check (3 atoms, 10,368 k-points): 24 s on 4 vCPUs (AMD EPYC).", "Our DFT code, r²SCAN single point (3 atoms, 6,000 k-points): 54 s on 4 vCPUs (AMD EPYC).", "Together these used 30 vCPU-minutes."]}}